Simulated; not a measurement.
{"formula": "Y4ScAg3", "space_group": "Pmmm", "property": "orbital make-up of the electronic states", "method": {"name": "r²SCAN, with Löwdin's projections of the states", "program": "our DFT code", "known_error": "In our tests on 61 crystals, our DFT code and VASP agreed within 0.05 eV on a centre and 1 point on a share nine times in ten, but another choice of orbitals often changes a share by 10 to 60% of itself, and typically moves a centre by 0.1 eV, or by 0.3 for an early metal's d and 0.7 for a metal's p."}, "notes": ["Our DFT code projects the states on free atoms' orbitals, made orthogonal by Löwdin's method, and our own script averages over energy, so counts and shares are approximate.", "A shell's centre is the mean energy of the middle 80% of its filled states, over all its element's atoms, and its marks are the means around their 10% and 90% points. Its count includes its share of the bonds, so a formally empty shell has one too.", "Energies are from the Fermi level, and states are counted down to −12 eV, or −17 for Y 4d and Sc 3d. A shell may have gaps between its marks, so its centre is a mean and needn't be a level. Weight in a distant band can pull a mark far out, and the centre too.", "Densities of states are of both spins, and are converged to about 5%, except beside narrow peaks and in dips. Those at the Fermi level are averaged over about 0.1 eV, so beside a steep edge they take in its tail.", "The rest of the states lies in shells that aren't named, such as most elements' outer s, or in no orbital, as between the atoms. Most metals' empty p shells aren't projected on, so their neighbours' counts and shares take in part of that weight.", "The d shells of Y and Sc are wide enough to take in part of the neighbours' states, so their weight in the filled states and at the Fermi level can be too high."], "caution": "The crystal's structure or ground state is in some doubt; see the notes after the results.", "structure": {"cell": {"a": 3.687, "b": 5.167, "c": 10.473}, "sites": [["Y", "1a", 0, 0, 0], ["Y", "1c", 0, 0, 0.5], ["Y", "2r", 0, 0.5, 0.2629], ["Sc", "1f", 0.5, 0.5, 0], ["Ag", "1h", 0.5, 0.5, 0.5], ["Ag", "2s", 0.5, 0, 0.2381]], "relaxed_in": "r²SCAN", "starting_structure": "a calculated one from the Alexandria database"}, "values": {"filled_shells": {"Y 4d": {"electrons_per_atom": 2.2, "centre_eV": -1.62, "lower_mark_eV": -4.7, "upper_mark_eV": -0.3}, "Sc 3d": {"electrons_per_atom": 1.7, "centre_eV": -1.01, "lower_mark_eV": -2.7, "upper_mark_eV": -0.2}, "Ag 4d": {"electrons_per_atom": 9.7, "centre_eV": -5.19, "lower_mark_eV": -5.5, "upper_mark_eV": -4.8}}, "states_at_the_fermi_level_per_eV_per_atom": 0.87, "mean_states_per_eV_per_atom_in_ranges_from_the_fermi_level": {"−1.5 to 0 eV": 0.72, "−0.3 to 0 eV": 0.61, "0 to 0.3 eV": 1.39, "0 to 1.5 eV": 1.12}, "shares_at_the_fermi_level_percent": {"Y 4d": 54, "Sc 3d": 23, "Ag 4d": 2, "the rest": 21}, "states_at_the_fermi_level_per_eV_per_atom_of_its_element": {"Y 4d": 0.93, "Sc 3d": 1.61, "Ag 4d": 0.057}}, "ground_state": {"method": "r²SCAN", "program": "our DFT code", "energy_above_hull_meV_per_atom": 75, "magnetic_order": "ferromagnetic", "kind_of_order_is_decided_in_this_method": false}, "notes_on_the_results": {"notes": ["Within 1.5 eV of the Fermi level the density of states, per eV and atom and averaged over about 0.1 eV, is highest (2.10) at +0.40 eV. It stays above half of that from +0.08 to +0.72 eV. Within 1.5 eV of the Fermi level it is lowest (0.42) at +1.15 eV.", "The remaining notes are on the crystal's structure and ground state.", "The magnetic order is undecided, since the lowest states are too close to rank with confidence. DFT often gives a metal weak moments that the real one lacks, so this one's may not be real."]}, "run_times": {"this_property": ["Our DFT code, r²SCAN single point with density of states (8 atoms, 280 k-points, 1,638-point k-mesh for the density of states, spin-polarised): 62 s on 16 vCPUs (AMD EPYC)."]}}